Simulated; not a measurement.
{"formula": "Sr2Si5N8", "space_group": "Pmn2_1", "property": "relaxed structure and ground state", "method": {"name": "rVV10", "program": "VASP 6.6.1", "in_general": "The crystal is relaxed with density functional theory in VASP, a plane-wave PAW code, using rVV10, a nonlocal van der Waals functional, with spin. DFT starts from a learned potential's guess (PET-MAD or PET-OMat) where that lies near the starting structure, and from the starting structure too where the guess goes far. A few collinear magnetic orders are tried wherever a moment survives, and the relaxation keeps the starting symmetry unless such an order lowers it. All this is at 0 K, for perfectly ordered crystals, without zero-point energy, spin–orbit coupling or a Hubbard U. VASP gives the energies, forces and stresses, and our own optimiser moves the atoms and the cell, with the stress corrected for the finite cutoff."}, "values": {"volume_Å3_per_atom": 12.46, "density_g_per_cm3": 3.8, "formation_energy_eV_per_atom": -1.227, "band_gap_eV": 2.97, "least_direct_gap_eV": 3.01, "magnetic_order": "none"}, "structure": {"cell": {"a": 5.766, "b": 6.872, "c": 9.434}, "sites": [["Sr", "2a", 0, 0.1168, 0], ["Sr", "2a", 0, 0.1284, 0.3661], ["Si", "2a", 0, 0.5806, 0.9056], ["Si", "2a", 0, 0.5984, 0.4651], ["Si", "2a", 0, 0.9452, 0.6894], ["Si", "4b", 0.248, 0.6673, 0.1838], ["N", "2a", 0, 0.4134, 0.5935], ["N", "2a", 0, 0.5737, 0.095], ["N", "2a", 0, 0.8107, 0.8456], ["N", "2a", 0, 0.8265, 0.5282], ["N", "4b", 0.2481, 0.0863, 0.6949], ["N", "4b", 0.2491, 0.5557, 0.3557]], "relaxed_in": "rVV10", "starting_structure": "a calculated one from the Materials Project", "before_relaxation": {"space_group": "Pmn2_1", "cell": {"a": 5.708, "b": 6.839, "c": 9.331}, "sites": [["Sr", "2a", 0, 0.1175, 0], ["Sr", "2a", 0, 0.1288, 0.3683], ["Si", "2a", 0, 0.5801, 0.907], ["Si", "2a", 0, 0.5981, 0.4662], ["Si", "2a", 0, 0.9453, 0.6907], ["Si", "4b", 0.2483, 0.6672, 0.1852], ["N", "2a", 0, 0.4141, 0.5949], ["N", "2a", 0, 0.5747, 0.0964], ["N", "2a", 0, 0.8091, 0.8459], ["N", "2a", 0, 0.8251, 0.5301], ["N", "4b", 0.247, 0.0873, 0.6963], ["N", "4b", 0.2494, 0.5559, 0.3571]]}}, "notes_on_the_results": {"notes": ["Relaxed Sr₂Si₅N₈: space group Pmn2_1, 30 atoms in the primitive cell, 12.46 Å³ per atom, 3.80 g/cm³", "Neighbours: Sr1 has 10 N at 2.56 to 3.27 Å and 1 Si at 3.16 Å [1 more N at 3.84 Å]. Sr2 has 8 N (6 at 2.58 to 2.92 and 2 at 3.27 Å) [2 more N at 3.43 Å]. Si1, Si2 and Si4 have 4 N at 1.68 to 1.79 Å [SiN₄ tetrahedron, angles 104 to 116°]. Si3 has 4 N (3 at 1.73 and 1 at 1.74 Å) [SiN₄ tetrahedron, angles 106 to 120°]. N1 has 3 Si (1 at 1.76 and 2 at 1.77 Å) and 1 Sr at 2.90 Å. N2 has 3 Si (2 at 1.78 and 1 at 1.79 Å) and 1 Sr at 3.27 Å. N3 and N4 have 2 Si at 1.68 to 1.74 Å (139 to 142° apart) and 3 Sr (1 at 2.56 to 2.58 and 2 at 2.92 Å). N5 has 2 Si at 1.70 and 1.73 Å (125° apart) and 3 Sr (1 at 2.63, 1 at 2.73 and 1 at 3.22 Å). N6 has 3 Si at 1.79 Å and 2 Sr at 3.00 and 3.27 Å. The shortest Si–Si distance is 2.86 Å and Sr–Sr 3.45 Å.", "Formation energy: −1.227 eV per atom, from fcc Sr (space group Fm-3m), Si (space group Fd-3m) and N₂ molecules.", "Magnetism: no moments survive from a start with parallel spins.", "Band gap (rVV10): 2.97 eV, indirect, from a point near k = (0.01, 0.21, 0.02) to Γ. At their nearest, the two edges' k-points lie 0.19 Å⁻¹ apart. The least direct gap is 3.01 eV, at Γ. Here k is in the reciprocal axes of the conventional cell."]}, "run_times": {"this_calculation": ["VASP, rVV10 single point, 2 runs (30 atoms): 2.2 min (72 k-points) and 4.8 min (18 k-points, spin-polarised, light settings) on 32 vCPUs (Intel Xeon).", "The learned potential PET-OMat, finite-difference Hessian to precondition DFT's relaxation (30 atoms): 15 s on 4 vCPUs (AMD EPYC).", "VASP, rVV10 relaxation (30 atoms, 18 k-points, 4 steps): 4.8 min on 32 vCPUs (Intel Xeon).", "VASP, rVV10 single point with band energies (30 atoms, 24 k-points, bands at 96 k-points): 5.5 min on 32 vCPUs (Intel Xeon).", "Together these used 9.3 vCPU-hours."]}}